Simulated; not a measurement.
{"film": "amorphous In–Ga–Zn oxide (In:Ga:Zn = 2:1:1)", "defect": "an oxygen vacancy", "method": "Plane-wave PAW DFT in VASP 6.6.1, with the potentials In_d, Ga_d_GW, Zn, O and H, at 450 eV, in a periodic amorphous cell of about 72 metal atoms, made self-consistent at the one k-point (¼, ¼, ¼). Each run begins with a rough one in PBEsol, which in a charged cell gives a BRMIX warning, as it starts from neutral atoms. Every run is a single point at a structure that r²SCAN relaxed in our DFT code, in a cell that a learned potential had quenched. A defect's structure is a minimum from a search about one site. It needn't be the lowest there, nor its charge the stable one. The cell has one defect for about 100 O, and a uniform background cancels any charge. Its O are matched to the perfect film's by the least movement, which also names any vacant site, and a distance from the defect is from the nearest of that site and its H. r²SCAN and LAK are meta-GGAs, and HSE06 is a screened hybrid. A shift is a core electron's binding energy, as XPS sees it, less its element's mean in the perfect cell. An initial-state shift has no hole, and is that of the depth of r²SCAN's 1s level, for the metals too. A shift with the hole comes from the cost in total energy of taking an electron from one atom's O 1s, In 3d, Ga 2p or Zn 2p shell and out of the cell, while the valence electrons relax, without spin, and the atoms and the other core electrons are held. That cost less the 1s level's depth is set against its mean over eight O, or two atoms of that metal, drawn at random from the perfect cell, and the difference is added to the initial-state shift. A defect's cell is aligned with the perfect one on the levels of the half of the atoms that lie furthest from the defect. The atoms described are any hydroxyl's O, the nearest metal to any H on metal and, where electrons are trapped, the nearby metal or pair of metals whose spheres gain most s electrons in r²SCAN. Beside an H, those must also match the metals that hold the electrons in our DFT code. If that leaves no O or no metal, the most changed one is added, which is that within 4 Å whose 1s level the defect moves most, up or down. In, Ga and Zn count as bonded to O within 2.65, 2.35 and 2.5 Å, and to H within 2.45, 2.2 and 2.25, and H to O within 1.3.", "film's_making": "The film is modelled by 8 cubic, periodic and stoichiometric cells of 171 atoms, with no surface and no hydrogen of their own. A learned potential cooled each from a melt, at 10 K/ps from 1,900 to 700 K, at no pressure. r²SCAN relaxed the cells to zero pressure, though a cube keeps a shear stress of about 1 GPa, and aged them: it put a vacancy (neutral, and +2) or a proton at each O, or a hydride beside each metal atom, relaxed, undid that and relaxed again, and kept any form that was over 0.04 eV lower with no O–O or metal–metal bond. A wider search can still find lower ones. A sputtered or ALD film isn't made so, and its structure may differ.", "known_errors": "An initial-state shift can have the wrong sign beside a defect: in our first 450 or so defects, r²SCAN's hole added 0.4 to 1.0 eV at a hydroxyl, and took 0.3 to 1.0 eV from a metal with trapped electrons, 0.2 ± 0.1 from a hydride's metal and 0.1 ± 0.2 from an O beside a vacancy. Beside a charged defect that was alone, with no free carriers, the shifts would be roughly 0.2 eV higher for each positive charge and lower for each negative one, which can be 100% of them, and that isn't added. The few drawn atoms leave the zero of the shifts with a hole unsure by about 0.04 eV, or 8% of a shift of 0.5 eV. In five defects' cells, a cutoff of 600 eV or four k-points moved r²SCAN's shifts by at most 0.01 eV, or 2% of their mean size. Between gases, such shifts were within about 5% of those of PySCF with all electrons, though each metal had only two or three gases. No larger cell was tried, and no second code has repeated a film.", "lab_check": "Against hydroxyls' measured O 1s shifts in eight crystalline hydroxides and oxyhydroxides, r²SCAN's were 14% (0.16 eV) off on average, mostly too small, which passes our bar of 25%. LAK's and HSE06's were 12% off. In amorphous InGaZnO₄, ZnGa₂O₄ and ZnAl₂O₄, seven separations of O 1s from a metal's line, less the same in that metal's own oxide, were 92% (0.23 eV) off in r²SCAN, which misses that bar, though the sources themselves scatter by 0.1 to 0.3 eV. The shifts of metal–metal bonds in GaSe and InSe had the right sign and were 33% too small, but are too few for a test. No shift at a vacancy or a hydride was checked.", "series": "XPS shifts: oxygen vacancies in amorphous In–Ga–Zn oxide (In:Ga:Zn = 2:1:1)", "cell": {"name": "cell 8, site 120", "atoms_with_no_defect": "In36 Ga18 Zn18 O99", "side_Å": 12.94, "film's_density_g/cm³": 6.1}, "charge": "0", "metals_about_the_vacant_site_in_the_perfect_film": "InGa2", "atoms_within_4_Å_of_the_defect_or_described_below,_by_their_numbers_in_this_cell,_xyz_in_Å": "the vacant site: 0.00 0.00 0.00; In 23: -0.52 0.78 1.31; Ga 37: 1.66 -0.18 0.23; O 137: -1.92 0.71 -0.46; Ga 40: -1.28 -0.33 -1.81; O 162: 1.95 0.93 -1.34; O 142: -1.01 -2.05 -1.26; O 84: 2.14 -1.95 -0.25; O 145: 0.70 2.64 1.17; O 92: -2.25 -0.42 1.92; O 116: -0.31 3.04 -1.40; Zn 55: -3.30 -0.70 0.22; O 76: -0.46 0.29 -3.34; O 87: 3.26 0.40 0.96; Zn 67: -2.08 2.79 -0.53; In 16: 0.93 -3.13 -1.56; In 9: 0.87 2.08 -2.89; O 149: -0.57 1.72 3.35; O 123: 1.33 -0.67 3.52; Zn 70: 2.81 -0.23 -2.71; Ga 49: 0.73 3.89 -0.14; O 161: 1.75 -1.82 -3.10", "atoms": [{"line": "O 1s of atom 137", "is": "the most changed O within 4 Å", "neighbours_(and_how_many_O_each_metal_has)": "Ga at 1.82 Å (4 O), Zn at 2.08 Å (4 O), Zn at 2.09 Å (4 O), In at 2.26 Å (4 O)", "from_the_defect_Å": 2.1, "in_the_perfect_film": "Ga at 1.92 Å (5 O), Ga at 1.98 Å (5 O), Zn at 2.04 Å (4 O), In at 2.29 Å (6 O)", "moved_from_there_Å": 0.52, "initial-state_shift_in_r²SCAN_eV": 0.4, "of_which_the_change_from_the_perfect_film_eV": 0.35, "shift_with_the_hole_eV": {"r²SCAN": 0.29, "LAK": 0.26, "HSE06": 0.28}}, {"line": "In 3d of atom 23", "is": "a metal with a share of the trapped electrons", "neighbours": "O at 2.19, 2.23, 2.25 and 2.26 Å; nearest metal Ga at 2.61 Å", "from_the_defect_Å": 1.61, "in_the_perfect_film": "O at 2.11, 2.12, 2.18, 2.23, 2.29 and 2.29 Å; nearest metal In at 3.15 Å", "moved_from_there_Å": 0.81, "s_electrons_gained_in_r²SCAN": 0.14, "initial-state_shift_in_r²SCAN_eV": 0.42, "of_which_the_change_from_the_perfect_film_eV": 0.39, "shift_with_the_hole_eV": {"r²SCAN": -0.08, "LAK": -0.07, "HSE06": -0.11}}, {"line": "Ga 2p of atom 37", "is": "a metal with a share of the trapped electrons", "neighbours": "O at 1.85, 1.90 and 1.94 Å; nearest metal In at 2.61 Å", "from_the_defect_Å": 1.68, "in_the_perfect_film": "O at 1.81, 1.82, 1.89 and 1.89 Å; nearest metal Zn at 3.11 Å", "moved_from_there_Å": 0.23, "s_electrons_gained_in_r²SCAN": 0.1, "initial-state_shift_in_r²SCAN_eV": -0.19, "of_which_the_change_from_the_perfect_film_eV": 0.27, "shift_with_the_hole_eV": {"r²SCAN": -0.77, "LAK": -0.82, "HSE06": -0.81}}], "other_atoms_within_4_Å": {"columns": "the atom (and its neighbours), its distance from the defect in Å, its initial-state shift in r²SCAN, and the change in that from the perfect film, in eV", "rows": ["Ga 40 (4 O, was 5 O) 2.24 0.56 0.47", "O 162 (In2GaZn) 2.54 0.17 0.09", "O 142 (InGa2) 2.61 0.56 0.31", "O 84 (In2Ga) 2.91 0.05 0.13", "O 145 (In2Ga) 2.97 -0.45 -0.33", "O 92 (In3Zn) 2.98 0.08 0.21", "O 116 (InGaZn) 3.36 -0.31 -0.22", "Zn 55 (4 O) 3.38 0.36 0.19", "O 76 (In3Ga) 3.39 0.59 0.32", "O 87 (In2Ga, was InGa) 3.42 -0.53 0.27", "Zn 67 (4 O) 3.52 -0.05 -0.54", "In 16 (6 O) 3.62 0.30 0.03", "In 9 (6 O) 3.67 -0.34 -0.06", "O 149 (In3Ga) 3.81 0.02 -0.10", "O 123 (In3) 3.82 -0.08 0.00", "Zn 70 (4 O) 3.91 0.00 -0.16", "Ga 49 (4 O) 3.96 0.00 -0.31", "O 161 (In3Zn) 4.00 0.23 0.08"]}, "initial-state_shifts_in_r²SCAN_of_the_cell's_98_O": {"mean_change_from_the_perfect_film_of_the_12_within_4_Å_eV": 0.09, "greatest_eV": {"here": 1.22, "at_the_same_sites_in_the_perfect_film": 1.08}, "number_over_+0.8_eV": {"here": 2, "at_the_same_sites_in_the_perfect_film": 3}}, "mean_seconds_for_one_hole_on_16_vCPUs,_with_the_last_two_starting_from_r²SCAN's_orbitals": {"the start in PBEsol": 217, "r²SCAN": 367, "LAK": 469, "HSE06": 2237}, "run_times": ["r²SCAN ground state, with core levels and field gradients, in VASP, 2 runs (170 to 171 atoms): 610 to 1,074 s each on 16 vCPUs (AMD EPYC, Intel Xeon).", "single points with a core hole in r²SCAN, then LAK, then HSE06, in VASP, 3 runs (170 atoms): 3,042 to 3,542 s each on 16 vCPUs (AMD EPYC, Intel Xeon).", "LAK ground state, with core levels and field gradients, in VASP (170 atoms): 694 s on 16 vCPUs (Intel Xeon).", "HSE06 ground state, with core levels and field gradients, in VASP (170 atoms): 3,127 s on 16 vCPUs (Intel Xeon)."]}